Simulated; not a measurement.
{"formula": "TeSe2", "space_group": "R-3m", "property": "electric field gradients and quadrupole couplings", "method": {"name": "r²SCAN+rVV10", "program": "dft", "known_error": "In our tests on 74 crystals, 83 quadrupole couplings of various elements lay typically 10% from the measured ones, and within 25% four times in five, though small ones can be far off."}, "notes": ["The gradients are for atoms at rest. Vzz is the tensor's principal value of largest size.", "Spin–orbit coupling is left out, which can move the gradients at and beside Te. In our tests it moved some heavy elements' by next to nothing, and Bi's in Bi₂Se₃ by over half."], "caution": "The crystal's structure or ground state is in some doubt; see the notes after the results.", "values": {"sites": {"Te": {"Vzz_1e21_V_per_m2": 3.21, "asymmetry": 0.0}, "Se": {"Vzz_1e21_V_per_m2": 2.33, "asymmetry": 0.0, "Vzz_axis": "along c"}}}, "structure": {"cell": {"a": 3.92, "c": 20.69}, "sites": [["Te", "3a", 0, 0, 0], ["Se", "6c", 0, 0, 0.4141]], "relaxed_in": "r²SCAN+rVV10", "starting_structure": "a calculated one from the Open Quantum Materials Database"}, "ground_state": {"method": "r²SCAN+rVV10", "program": "dft", "energy_above_hull_meV_per_atom": 48, "magnetic_order": "none"}, "notes_on_the_results": {"notes": ["By Löwdin's projections, Se's p orbital along the axis of Vzz holds 1.46 electrons, and the two across it 1.46 each on average. These counts move charge from anions to cations, so they compare only between sites with like neighbours, and to about 0.03 electron. In our tests an imbalance of under 0.2 electron followed the gradient poorly.", "The remaining notes are on the crystal's structure and ground state.", "The crystal lies 48 meV per atom above another structure of this formula, one from the Materials Project in space group C2, whose strongest bonds, judged by their lengths, form chains.", "In r²SCAN+rVV10, a gap as narrow as this crystal's is often half the real one, or less."]}, "run_times": {"this_property": ["r²SCAN+rVV10 single point with electric field gradients (3 atoms, 500 k-points): 6 s on 4 vCPUs (AMD EPYC).", "r²SCAN+rVV10 single point (3 atoms, 500 k-points): 9 s on 4 vCPUs (AMD EPYC).", "Together these used 60 vCPU-seconds."]}}